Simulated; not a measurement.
{"series": "The resistance of grain boundaries in Al (fcc): twist on (111)", "what_changes": "the twist angle. A member keeps its usual name, which may be another description of the same boundary.", "about": "These values are gathered from the members' own records, and the series may have further members that aren't given here. A pair of members is compared in the methods that have both. The methods disagree on it if two put it in opposite orders, each by more than any stated margin, and it's otherwise too close to tell if one is within that margin. Signs are counted likewise. A percentage is null where the mean size is within the margin. Agreement between methods doesn't show that they're right.", "quantities": [{"quantity": "the specific resistance at 300 K, in fΩ m²", "methods_and_checks": ["Landauer transmission from plane-wave DFT, in r²SCAN, PBEsol and LAK (the meta-GGA of Lebeda, Aschebrock and Kümmel), across one flat, ordered boundary that r²SCAN relaxed from potentials' proposals. The resistance leaves out the perfect crystals' ballistic one. This method missed its lab check. As a share of what measured polycrystals show for each boundary crossed, which is itself uncertain by up to twofold, the median resistance of clean coincidence boundaries was about 90% in Al, 20% in Cu and 20% in Ni. Against less certain measurements it was about 50% in Au and 80% in Mo. Aluminium's coherent twin resisted 9 times as much as in its one measurement, in each of two programs. Earlier studies by this method missed too, as real boundaries in bulk metals resisted more than the calculated ones."], "members": [{"member": "Σ21 (111) twist boundary, at 21.8°", "r²SCAN": 0.273, "PBEsol": 0.227, "LAK": 0.289}, {"member": "Σ13 (111) twist boundary, at 27.8°", "r²SCAN": 0.297, "PBEsol": 0.245, "LAK": 0.314}, {"member": "Σ39 (111) twist boundary, at 32.2°", "r²SCAN": 0.293, "PBEsol": 0.246, "LAK": 0.309}, {"member": "Σ7 (111) twist boundary, at 38.2°", "r²SCAN": 0.286, "PBEsol": 0.241, "LAK": 0.301}, {"member": "Σ3 (111)[1-10] symmetric tilt boundary, at 60°", "r²SCAN": 0.136, "PBEsol": 0.132, "LAK": 0.134}], "agreement": {"margin": 0.005, "all methods": {"on_each_member's_sign": {"agree": 5, "disagree": 0}, "on_each_pair's_order": {"agree": 7, "disagree": 0, "too_close_to_tell": 3}}, "PBEsol against r²SCAN": {"on_each_member's_sign": {"agree": 5, "disagree": 0}, "on_each_pair's_order": {"agree": 7, "disagree": 0, "too_close_to_tell": 3}, "mean_difference": -0.0388, "mean_absolute_difference_as_percent_of_the_mean_size": 15.1, "mean_absolute_difference_in_changes_between_members_as_percent_of_their_mean_size": 28.7}, "LAK against r²SCAN": {"on_each_member's_sign": {"agree": 5, "disagree": 0}, "on_each_pair's_order": {"agree": 9, "disagree": 0, "too_close_to_tell": 1}, "mean_difference": 0.0124, "mean_absolute_difference_as_percent_of_the_mean_size": 5.1, "mean_absolute_difference_in_changes_between_members_as_percent_of_their_mean_size": 11.4}}}]}